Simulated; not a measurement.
{"formula": "Bi2TeSe2", "space_group": "R3m", "property": "Seebeck coefficient against doping and temperature", "of": {"carriers": "holes"}, "method": {"name": "Boltzmann equation at a constant relaxation time, on HSE06's bands with spin–orbit coupling, as our own script fitted them to its levels and r²SCAN's", "program": "The DFT code and BoltzTraP2 26.3.1", "known_error": "In our tests on five undoped semimetals at 300 K, it had the wrong sign in two, and missed the measured coefficients by 8 to 79 μV/K, while it gave another, Fe₂VAl, a false gap of about 1 eV. In later tests with the DFT code on ScAs and WSi₂, whose bands overlap by over 1 eV, it had the right signs, and missed their small coefficients by up to 7 μV/K. In our tests on 16 doped crystals with gaps under 1 eV in r²SCAN, it missed 66 measured coefficients by 20 μV/K in the median, and nine in ten by under 70."}, "notes": ["BoltzTraP2 interpolated the bands from 243 k-points that symmetry leaves distinct, and misses further points near the edges by about 4 meV.", "The undoped values hang on the gap, and the coefficient above all on the assumption that electrons and holes have the same relaxation time.", "Each mass is that of one parabolic band with as many holes and the same conductivity or Seebeck coefficient. Those are of the holes alone, and count the undoped crystal's own among them.", "The values without an axis are for grains of all orientations side by side.", "While one sign of carrier conducts, the coefficient depends on how the relaxation time changes with energy, and not on its length. The second set of values has scattering in proportion to the density of states, which in doped crystals missed measurements by more, nearly always falling short, and sometimes had the wrong sign.", "Doping only moves the Fermi level in the static crystal's bands, which is crude at 10²¹ per cm³. Phonon drag and polarons are left out, and whether the crystal can be so doped or so heated isn't calculated.", "The remaining notes are on the crystal's structure and ground state.", "The ground state's two gaps alone don't show whether spin–orbit coupling has inverted the bands.", "Without spin–orbit coupling, the gap in r²SCAN+rVV10 of a compound of Pb, Bi or Po can be far wider than the real one, as it is in PbTe and Bi₂Te₃.", "With spin–orbit coupling a gap in r²SCAN+rVV10 is usually too narrow, unless the bands are inverted, so it needn't be nearer the real one than the gap without."], "caution": "Some of these results are doubtful; see the notes after them.", "structure": {"cell": {"a": 4.223, "c": 30.063}, "sites": [["Bi", "3a", 0, 0, 0], ["Bi", "3a", 0, 0, 0.2074], ["Te", "3a", 0, 0, 0.3927], ["Se", "3a", 0, 0, 0.6028], ["Se", "3a", 0, 0, 0.8235]], "relaxed_in": "r²SCAN+rVV10", "starting_structure": "a calculated one from the Materials Project"}, "values": {"net_doping_per_cm3": [1e+18, 1e+19, 1e+20, 1e+21], "seebeck_coefficient_microvolt_per_K": {"300 K": [97, 151, 121, 36], "600 K": [-2, 167, 194, 78], "900 K": [-17, 46, 226, 120]}, "seebeck_coefficient_with_scattering_by_density_of_states_microvolt_per_K": {"300 K": [-14, 17, -13, 10], "600 K": [-79, -58, -7, 19], "900 K": [-67, -71, -42, 18]}, "seebeck_coefficient_by_axis_microvolt_per_K": {"a": {"300 K": [93, 152, 118, 33], "600 K": [-14, 156, 188, 73], "900 K": [-38, 23, 214, 114]}, "c": {"300 K": [117, 149, 142, 48], "600 K": [95, 238, 225, 97], "900 K": [154, 211, 278, 144]}}, "conductivity_over_relaxation_time_1e18_per_ohm_m_s": {"300 K": [0.27, 1.1, 7.1, 41], "600 K": [1.0, 1.2, 6.1, 39], "900 K": [2.5, 2.4, 5.5, 37]}, "conductivity_over_relaxation_time_by_axis_1e18_per_ohm_m_s": {"a": {"300 K": [0.35, 1.4, 9.2, 48], "600 K": [1.3, 1.5, 7.6, 46], "900 K": [3.3, 3.2, 6.8, 43]}, "c": {"300 K": [0.11, 0.45, 3.0, 27], "600 K": [0.34, 0.48, 2.9, 26], "900 K": [0.78, 0.87, 2.9, 25]}}, "undoped_seebeck_coefficient_microvolt_per_K": {"300 K": -35, "600 K": -24, "900 K": -24}, "undoped_seebeck_coefficient_with_scattering_by_density_of_states_microvolt_per_K": {"300 K": -89, "600 K": -79, "900 K": -66}, "undoped_seebeck_coefficient_by_axis_microvolt_per_K": {"a": {"300 K": -39, "600 K": -36, "900 K": -44}, "c": {"300 K": -5, "600 K": 71, "900 K": 147}}, "undoped_conductivity_over_relaxation_time_1e18_per_ohm_m_s": {"300 K": 0.25, "600 K": 1.0, "900 K": 2.5}, "undoped_conductivity_over_relaxation_time_by_axis_1e18_per_ohm_m_s": {"a": {"300 K": 0.33, "600 K": 1.4, "900 K": 3.4}, "c": {"300 K": 0.094, "600 K": 0.34, "900 K": 0.77}}, "undoped_carriers_of_each_sign_per_cm3": {"300 K": 5.8e+17, "600 K": 4e+18, "900 K": 1.4e+19}, "fermi_level_below_the_valence_band_top_eV": {"300 K": [-0.01, 0.06, 0.17, 0.35], "600 K": [-0.06, -0.01, 0.12, 0.34], "900 K": [-0.1, -0.08, 0.06, 0.31]}, "conductivity_mass_in_electron_masses": {"300 K": [0.18, 0.26, 0.4, 0.69], "600 K": [0.36, 0.37, 0.47, 0.72], "900 K": [0.5, 0.51, 0.56, 0.76]}, "seebeck_mass_in_electron_masses": {"300 K": [0.18, 0.3, 0.98, 1.2], "600 K": [0.6, 0.66, 1.0, 1.4], "900 K": [0.99, 1.0, 1.1, 1.5]}, "highest_power_factor_over_relaxation_time_1e10_W_per_m_K2_s": {"300 K": 11, "600 K": 28, "900 K": 54}, "doping_at_that_power_factor_per_cm3": {"300 K": 2e+20, "600 K": 3e+20, "900 K": 1e+21}, "seebeck_coefficient_at_that_power_factor_microvolt_per_K": {"300 K": 101, "600 K": 135, "900 K": 120}, "gap_of_these_bands_eV": 0.06}, "ground_state": {"method": "r²SCAN+rVV10", "program": "dft", "energy_above_hull_meV_per_atom": 1, "magnetic_order": "none"}, "notes_on_the_results": {"notes": ["The bands are r²SCAN's, corrected by a fit to HSE06's own levels at 38 k-points. Near the edges the fit misses a point that is left out of it by about 2 meV, on average.", "The bands have a gap of 0.06 eV, against a gap of 0.08 eV in r²SCAN with spin–orbit coupling. A narrow gap or an overlap can change much with the method, and these results with it.", "Within 0.3 eV of their top, the valence bands have maxima at a point near k = (0, 0.02, 0.01) (one valley, in one spin–orbit branch). Here k is in the reciprocal axes of the conventional cell. Valleys with a barrier of under 15 meV between them count as one. Where the coupling parts the spins, a valley that is named for a point may lie beside it.", "The undoped crystal's own electrons and holes change the coefficient by 10 μV/K or more up to 10¹⁸ per cm³ at 300 K, up to 10¹⁹ at 600 K and up to 10²⁰ at 900 K, and the second set's often at heavier doping and lower temperature too. Those values, of which some even have their sign reversed, hang on the gap, and on giving electrons and holes the same relaxation time.", "The highest power factor is sought among the dopings of 10¹⁷ to 10²¹ per cm³ that give the coefficient the carriers' own sign, and leave the Fermi level within 0.5 eV of the gap. At 900 K it is still rising at one of those limits.", "The remaining notes are on the crystal's structure and ground state.", "Learned potentials relaxed some other structures of this formula and put them higher, and DFT didn't calculate them, so one may still be lower."]}, "run_times": {"this_property": ["r²SCAN single point, 2 runs (5 atoms): 6 s (100 k-points) and 9 s (338 k-points) on 4 vCPUs (AMD EPYC).", "r²SCAN single point with band energies, 2 runs (5 atoms, 169 k-points): 7 s (bands at 3 k-points) and 17 s (bands at 88 k-points) on 4 vCPUs (AMD EPYC).", "r²SCAN+SOC single point with band energies, 4 runs (5 atoms, 121 k-points): from 19 s (bands at 89 k-points) to 25 s (bands at 42 k-points) on 16 vCPUs (Intel Xeon), summing to 85 s.", "r²SCAN+SOC single point with band energies, 2 runs (5 atoms, 121 k-points): 30 s (bands at 8 k-points) and 53 s (bands at 29 k-points) on 4 vCPUs (Intel Xeon).", "Gaussian-process model of a hybrid's correction to the bands, 3 runs: 1 s each on 4 vCPUs (AMD EPYC), summing to 3 s.", "HSE06+SOC single point with band energies, 2 runs (5 atoms, 49 k-points, light settings): 3.5 min (bands at 12 k-points) and 4.1 min (bands at 18 k-points) on 16 vCPUs (Intel Xeon).", "BoltzTraP2, band interpolation and Boltzmann transport (5 atoms, 10 bands, 243 irreducible k-points): 15 s on 4 vCPUs (AMD EPYC).", "BoltzTraP2, band interpolation and search for valleys (5 atoms, 10 bands, 243 irreducible k-points): 11 s on 4 vCPUs (AMD EPYC).", "Together these used 2.6 vCPU-hours."]}}